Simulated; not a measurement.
{"formula": "TbMoO4F", "space_group": "P2_1/c", "property": "infrared spectrum", "method": {"name": "r²SCAN, from the harmonic vibrations at Γ and the Born charges", "program": "our DFT code", "known_error": "In our tests of r²SCAN on 200 measured infrared and Raman lines of 41 crystals, half of the frequencies were within 1.6% and nine in ten within 7%, soft ones worst, but no intensity was compared with a measurement; none of those tests used our PAW files with 4f in the core."}, "notes": ["By symmetry, the optical modes are 21Ag + 21Bg, seen in Raman spectra alone; and 20Au + 19Bu, seen in infrared spectra alone.", "Only a few kinds of bond are examined in naming a mode's motion, so it may also stretch others.", "The lines are at their harmonic, transverse frequencies. Stability away from Γ wasn't calculated. Intensities are areas, averaged over directions and for a mole of the formula as it's written. A relative one has the largest as 100, and is null where symmetry forbids the line. Brackets give the direction of the field that is absorbed. Only the main shares of the kinetic energy are given.", "The remaining notes are on the crystal's structure and ground state.", "Tb is calculated as trivalent, with its 4f electrons held in the core, so their moment and levels are left out. Its PAW file is pslibrary's, regenerated with an added f projector that was set by agreement with VASP.", "Tb's filled 4f level can really lie above the anions' bands, and narrow the gap greatly.", "The gap in r²SCAN is usually too narrow, unless a real 4f level lies inside it."], "structure": {"cell": {"a": 5.217, "b": 12.321, "c": 6.674, "beta": 113.07}, "sites": [["Tb", "4e", 0.1386, 0.0516, 0.3], ["Mo", "4e", 0.422, 0.1432, 0.8706], ["O", "4e", 0.1931, 0.0657, 0.9614], ["O", "4e", 0.264, 0.6535, 0.4079], ["O", "4e", 0.3079, 0.2242, 0.2935], ["O", "4e", 0.495, 0.0693, 0.6644], ["F", "4e", 0.0453, 0.5987, 0.9622]], "relaxed_in": "r²SCAN", "starting_structure": "a calculated one from the Materials Project"}, "values": {"infrared_active_lines": 39, "strongest_line_cm-1": 733, "its_intensity_km_per_mol": 1240, "total_intensity_km_per_mol": 5048, "highest_polar_longitudinal_frequency_cm-1": 995, "lines": [{"frequency_cm-1": 47, "symmetry": "Au (∥ b)", "relative_intensity": 0, "raman_active": false, "kinetic_energy": "Tb 52%, Mo 27%"}, {"frequency_cm-1": 56, "symmetry": "Au (∥ b)", "relative_intensity": 0, "raman_active": false, "kinetic_energy": "Tb 57%, Mo 21%, O 15%"}, {"frequency_cm-1": 82, "symmetry": "Bg", "relative_intensity": null, "raman_active": true, "kinetic_energy": "O 59%, Mo 38%"}, {"frequency_cm-1": 92, "symmetry": "Ag", "relative_intensity": null, "raman_active": true, "kinetic_energy": "Mo 59%, O 26%", "motion": "shifts MoO₄ groups"}, {"frequency_cm-1": 97, "symmetry": "Ag", "relative_intensity": null, "raman_active": true, "kinetic_energy": "O 42%, Mo 34%, Tb 24%", "motion": "shifts MoO₄ groups"}, {"frequency_cm-1": 102, "symmetry": "Ag", "relative_intensity": null, "raman_active": true, "kinetic_energy": "Tb 68%, Mo 18%"}, {"frequency_cm-1": 105, "symmetry": "Bu (⊥ b)", "relative_intensity": 0, "raman_active": false, "kinetic_energy": "Tb 44%, Mo 27%, O 24%"}, {"frequency_cm-1": 107, "symmetry": "Au (∥ b)", "relative_intensity": 0, "raman_active": false, "kinetic_energy": "F 40%, O 38%, Mo 18%"}, {"frequency_cm-1": 109, "symmetry": "Bg", "relative_intensity": null, "raman_active": true, "kinetic_energy": "Tb 37%, Mo 36%, O 25%"}, {"frequency_cm-1": 114, "symmetry": "Bu (⊥ b)", "relative_intensity": 4, "raman_active": false, "kinetic_energy": "F 52%, Tb 26%"}, {"frequency_cm-1": 122, "symmetry": "Bg", "relative_intensity": null, "raman_active": true, "kinetic_energy": "Tb 78%"}, {"frequency_cm-1": 125, "symmetry": "Ag", "relative_intensity": null, "raman_active": true, "kinetic_energy": "Tb 77%"}, {"frequency_cm-1": 127, "symmetry": "Bg", "relative_intensity": null, "raman_active": true, "kinetic_energy": "Tb 74%"}, {"frequency_cm-1": 136, "symmetry": "Au (∥ b)", "relative_intensity": 0, "raman_active": false, "kinetic_energy": "Mo 37%, O 28%, Tb 27%"}, {"frequency_cm-1": 142, "symmetry": "Bg", "relative_intensity": null, "raman_active": true, "kinetic_energy": "F 54%, O 26%"}, {"frequency_cm-1": 143, "symmetry": "Bu (⊥ b)", "relative_intensity": 8, "raman_active": false, "kinetic_energy": "Tb 37%, O 37%, Mo 24%"}, {"frequency_cm-1": 145, "symmetry": "Ag", "relative_intensity": null, "raman_active": true, "kinetic_energy": "F 62%, Tb 18%, O 16%"}, {"frequency_cm-1": 151, "symmetry": "Au (∥ b)", "relative_intensity": 0, "raman_active": false, "kinetic_energy": "O 36%, Tb 35%, Mo 26%"}, {"frequency_cm-1": 159, "symmetry": "Bg", "relative_intensity": null, "raman_active": true, "kinetic_energy": "O 59%, Mo 38%", "motion": "shifts MoO₄ groups"}, {"frequency_cm-1": 159, "symmetry": "Bu (⊥ b)", "relative_intensity": 15, "raman_active": false, "kinetic_energy": "Tb 40%, Mo 32%, O 25%"}, {"frequency_cm-1": 161, "symmetry": "Au (∥ b)", "relative_intensity": 5, "raman_active": false, "kinetic_energy": "O 61%, Tb 21%"}, {"frequency_cm-1": 162, "symmetry": "Ag", "relative_intensity": null, "raman_active": true, "kinetic_energy": "O 87%", "motion": "turns MoO₄ groups"}, {"frequency_cm-1": 167, "symmetry": "Bg", "relative_intensity": null, "raman_active": true, "kinetic_energy": "Tb 58%, Mo 18%, O 16%"}, {"frequency_cm-1": 167, "symmetry": "Bu (⊥ b)", "relative_intensity": 5, "raman_active": false, "kinetic_energy": "Mo 33%, O 27%, Tb 21%"}, {"frequency_cm-1": 177, "symmetry": "Ag", "relative_intensity": null, "raman_active": true, "kinetic_energy": "Tb 52%, O 25%, Mo 19%"}, {"frequency_cm-1": 195, "symmetry": "Ag", "relative_intensity": null, "raman_active": true, "kinetic_energy": "Mo 33%, O 32%, Tb 23%"}, {"frequency_cm-1": 195, "symmetry": "Au (∥ b)", "relative_intensity": 6, "raman_active": false, "kinetic_energy": "O 51%, Mo 23%, Tb 19%"}, {"frequency_cm-1": 206, "symmetry": "Au (∥ b)", "relative_intensity": 2, "raman_active": false, "kinetic_energy": "O 63%", "motion": "turns MoO₄ groups"}, {"frequency_cm-1": 206, "symmetry": "Bg", "relative_intensity": null, "raman_active": true, "kinetic_energy": "O 56%, Mo 24%"}, {"frequency_cm-1": 207, "symmetry": "Bu (⊥ b)", "relative_intensity": 0, "raman_active": false, "kinetic_energy": "O 92%", "motion": "turns MoO₄ groups"}, {"frequency_cm-1": 219, "symmetry": "Bg", "relative_intensity": null, "raman_active": true, "kinetic_energy": "O 49%, Tb 25%, Mo 23%"}, {"frequency_cm-1": 230, "symmetry": "Bu (⊥ b)", "relative_intensity": 6, "raman_active": false, "kinetic_energy": "O 59%, F 15%, Mo 15%"}, {"frequency_cm-1": 232, "symmetry": "Ag", "relative_intensity": null, "raman_active": true, "kinetic_energy": "O 73%"}, {"frequency_cm-1": 239, "symmetry": "Ag", "relative_intensity": null, "raman_active": true, "kinetic_energy": "O 82%", "motion": "turns MoO₄ groups"}, {"frequency_cm-1": 240, "symmetry": "Bg", "relative_intensity": null, "raman_active": true, "kinetic_energy": "O 82%", "motion": "turns MoO₄ groups"}, {"frequency_cm-1": 240, "symmetry": "Bu (⊥ b)", "relative_intensity": 3, "raman_active": false, "kinetic_energy": "O 82%", "motion": "turns MoO₄ groups"}, {"frequency_cm-1": 243, "symmetry": "Au (∥ b)", "relative_intensity": 1, "raman_active": false, "kinetic_energy": "O 59%, F 26%"}, {"frequency_cm-1": 283, "symmetry": "Bu (⊥ b)", "relative_intensity": 1, "raman_active": false, "kinetic_energy": "O 83%", "motion": "bends MoO₄ groups"}, {"frequency_cm-1": 288, "symmetry": "Bu (⊥ b)", "relative_intensity": 0, "raman_active": false, "kinetic_energy": "O 51%, F 37%"}, {"frequency_cm-1": 288, "symmetry": "Au (∥ b)", "relative_intensity": 6, "raman_active": false, "kinetic_energy": "F 67%, O 24%", "motion": "stretches Tb–F"}, {"frequency_cm-1": 294, "symmetry": "Ag", "relative_intensity": null, "raman_active": true, "kinetic_energy": "O 71%, F 20%", "motion": "bends MoO₄ groups"}, {"frequency_cm-1": 295, "symmetry": "Bg", "relative_intensity": null, "raman_active": true, "kinetic_energy": "O 49%, F 48%", "motion": "stretches Tb–F"}, {"frequency_cm-1": 311, "symmetry": "Au (∥ b)", "relative_intensity": 3, "raman_active": false, "kinetic_energy": "O 86%", "motion": "bends MoO₄ groups"}, {"frequency_cm-1": 317, "symmetry": "Bg", "relative_intensity": null, "raman_active": true, "kinetic_energy": "O 71%, F 27%", "motion": "bends MoO₄ groups"}, {"frequency_cm-1": 317, "symmetry": "Ag", "relative_intensity": null, "raman_active": true, "kinetic_energy": "O 47%, F 42%"}, {"frequency_cm-1": 321, "symmetry": "Bu (⊥ b)", "relative_intensity": 10, "raman_active": false, "kinetic_energy": "O 46%, F 43%", "motion": "stretches Tb–F"}, {"frequency_cm-1": 327, "symmetry": "Ag", "relative_intensity": null, "raman_active": true, "kinetic_energy": "O 72%, F 17%", "motion": "bends MoO₄ groups"}, {"frequency_cm-1": 339, "symmetry": "Au (∥ b)", "relative_intensity": 0, "raman_active": false, "kinetic_energy": "O 82%", "motion": "bends MoO₄ groups"}, {"frequency_cm-1": 347, "symmetry": "Bg", "relative_intensity": null, "raman_active": true, "kinetic_energy": "O 73%, Mo 20%", "motion": "bends MoO₄ groups"}, {"frequency_cm-1": 350, "symmetry": "Au (∥ b)", "relative_intensity": 5, "raman_active": false, "kinetic_energy": "F 47%, O 43%", "motion": "stretches Tb–F"}, {"frequency_cm-1": 360, "symmetry": "Ag", "relative_intensity": null, "raman_active": true, "kinetic_energy": "O 52%, F 40%"}, {"frequency_cm-1": 365, "symmetry": "Bu (⊥ b)", "relative_intensity": 4, "raman_active": false, "kinetic_energy": "O 51%, F 35%"}, {"frequency_cm-1": 373, "symmetry": "Bg", "relative_intensity": null, "raman_active": true, "kinetic_energy": "F 49%, O 47%"}, {"frequency_cm-1": 374, "symmetry": "Au (∥ b)", "relative_intensity": 0, "raman_active": false, "kinetic_energy": "O 85%", "motion": "bends MoO₄ groups"}, {"frequency_cm-1": 381, "symmetry": "Bu (⊥ b)", "relative_intensity": 1, "raman_active": false, "kinetic_energy": "O 80%", "motion": "bends MoO₄ groups"}, {"frequency_cm-1": 386, "symmetry": "Ag", "relative_intensity": null, "raman_active": true, "kinetic_energy": "O 75%, F 19%", "motion": "bends MoO₄ groups"}, {"frequency_cm-1": 393, "symmetry": "Bg", "relative_intensity": null, "raman_active": true, "kinetic_energy": "O 77%, F 16%", "motion": "bends MoO₄ groups"}, {"frequency_cm-1": 420, "symmetry": "Bg", "relative_intensity": null, "raman_active": true, "kinetic_energy": "O 58%, F 41%", "motion": "stretches Tb–O and Tb–F"}, {"frequency_cm-1": 420, "symmetry": "Ag", "relative_intensity": null, "raman_active": true, "kinetic_energy": "O 51%, F 47%", "motion": "stretches Tb–O and Tb–F"}, {"frequency_cm-1": 420, "symmetry": "Bu (⊥ b)", "relative_intensity": 8, "raman_active": false, "kinetic_energy": "O 87%", "motion": "bends MoO₄ groups"}, {"frequency_cm-1": 421, "symmetry": "Au (∥ b)", "relative_intensity": 0, "raman_active": false, "kinetic_energy": "O 87%", "motion": "bends MoO₄ groups"}, {"frequency_cm-1": 429, "symmetry": "Ag", "relative_intensity": null, "raman_active": true, "kinetic_energy": "O 90%", "motion": "bends MoO₄ groups"}, {"frequency_cm-1": 434, "symmetry": "Bg", "relative_intensity": null, "raman_active": true, "kinetic_energy": "O 90%", "motion": "bends MoO₄ groups"}, {"frequency_cm-1": 467, "symmetry": "Bu (⊥ b)", "relative_intensity": 4, "raman_active": false, "kinetic_energy": "O 72%, F 27%", "motion": "stretches Tb–O"}, {"frequency_cm-1": 471, "symmetry": "Au (∥ b)", "relative_intensity": 5, "raman_active": false, "kinetic_energy": "O 71%, F 27%", "motion": "stretches Tb–O"}, {"frequency_cm-1": 733, "symmetry": "Bu (⊥ b)", "relative_intensity": 100, "raman_active": false, "kinetic_energy": "O 78%, Mo 22%", "motion": "stretches Mo–O antisymmetrically"}, {"frequency_cm-1": 734, "symmetry": "Au (∥ b)", "relative_intensity": 0, "raman_active": false, "kinetic_energy": "O 77%, Mo 23%", "motion": "stretches Mo–O antisymmetrically"}, {"frequency_cm-1": 768, "symmetry": "Au (∥ b)", "relative_intensity": 70, "raman_active": false, "kinetic_energy": "O 83%, Mo 17%", "motion": "stretches Mo–O antisymmetrically"}, {"frequency_cm-1": 769, "symmetry": "Bg", "relative_intensity": null, "raman_active": true, "kinetic_energy": "O 82%, Mo 18%", "motion": "stretches Mo–O antisymmetrically"}, {"frequency_cm-1": 770, "symmetry": "Ag", "relative_intensity": null, "raman_active": true, "kinetic_energy": "O 81%, Mo 18%", "motion": "stretches Mo–O antisymmetrically"}, {"frequency_cm-1": 812, "symmetry": "Ag", "relative_intensity": null, "raman_active": true, "kinetic_energy": "O 83%, Mo 17%", "motion": "stretches Mo–O antisymmetrically"}, {"frequency_cm-1": 818, "symmetry": "Bu (⊥ b)", "relative_intensity": 12, "raman_active": false, "kinetic_energy": "O 83%, Mo 16%", "motion": "stretches Mo–O antisymmetrically"}, {"frequency_cm-1": 820, "symmetry": "Bg", "relative_intensity": null, "raman_active": true, "kinetic_energy": "O 85%", "motion": "stretches Mo–O antisymmetrically"}, {"frequency_cm-1": 865, "symmetry": "Bu (⊥ b)", "relative_intensity": 62, "raman_active": false, "kinetic_energy": "O 81%, Mo 19%", "motion": "stretches Mo–O antisymmetrically"}, {"frequency_cm-1": 868, "symmetry": "Ag", "relative_intensity": null, "raman_active": true, "kinetic_energy": "O 80%, Mo 20%", "motion": "stretches Mo–O antisymmetrically"}, {"frequency_cm-1": 917, "symmetry": "Au (∥ b)", "relative_intensity": 40, "raman_active": false, "kinetic_energy": "O 83%, Mo 17%", "motion": "stretches Mo–O antisymmetrically"}, {"frequency_cm-1": 943, "symmetry": "Bg", "relative_intensity": null, "raman_active": true, "kinetic_energy": "O 91%", "motion": "stretches Mo–O"}, {"frequency_cm-1": 951, "symmetry": "Au (∥ b)", "relative_intensity": 7, "raman_active": false, "kinetic_energy": "O 95%", "motion": "stretches Mo–O"}, {"frequency_cm-1": 957, "symmetry": "Ag", "relative_intensity": null, "raman_active": true, "kinetic_energy": "O 97%", "motion": "stretches Mo–O"}, {"frequency_cm-1": 958, "symmetry": "Bu (⊥ b)", "relative_intensity": 10, "raman_active": false, "kinetic_energy": "O 95%", "motion": "stretches Mo–O"}, {"frequency_cm-1": 994, "symmetry": "Bg", "relative_intensity": null, "raman_active": true, "kinetic_energy": "O 86%", "motion": "stretches Mo–O antisymmetrically"}]}, "ground_state": {"method": "r²SCAN", "program": "our DFT code", "energy_above_hull_meV_per_atom": 0, "magnetic_order_without_4f_moments": "none"}, "notes_on_the_results": {"notes": ["The Born charges, as means over directions and each element's atoms, are 4.46 for Tb, 4.34 for Mo, −1.86 for O and −1.34 for F. A line's dipole needn't follow from the mean Born charges, since their principal values run from −4.05 to −0.60 for O and from −1.75 to −0.95 for F."]}, "run_times": {"this_property": ["Our DFT code, r²SCAN DFPT Γ-point phonons, permittivity and Born charges with their ground state (28 atoms, 24 k-points): 26 min on 16 vCPUs (Intel Xeon)."]}}